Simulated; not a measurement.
{"formula": "K2PaWO6", "space_group": "Fm-3m", "property": "relaxed structure and formation energy", "method": {"name": "r²SCAN", "program": "dft", "known_error": "On compounds of Pa to Cm in our tests, with or without rVV10, it missed over 50 measured formation enthalpies by 0.07 to 0.08 eV per atom and 147 volumes by 2.2% on average. Its competing phases and elements may have used any of our builds. Put on one zero, their energies agreed within 0.13 meV per atom in nine of ten, but about one magnetic run in fifty ended in another state."}, "notes": ["A learned potential took the relaxation's first steps, and DFT finished it. No distortion of lower symmetry was looked for, except any that an order of spins or orbitals brings, so the crystal may be unstable against one.", "The values with spin–orbit coupling rest on a further run, with no atom moved and the spins started along c. All the others leave it out. With Pa to Cm we haven't tested the coupling's effect on the formation energy against measurement, and it can differ much between functionals and between programs.", "The hull is built from a list of measured and predicted phases of these elements, in the same method. Most of those were relaxed by a learned potential and then loosely by DFT, which in a few left the potential's cell as it was.", "In our tests the cohesive energies of 22 transition metals missed by 0.4 eV per atom on average, and a compound carries its elements' errors in proportion.", "In our tests the cohesive energies of Th to Cm missed by up to 1 eV per atom.", "The states at the Fermi level are averaged over about 0.1 eV.", "The formation energy is relative to bcc K, tetragonal Pa, bcc W and O₂ molecules.", "Our list of phases has no other structure of this formula, so none was compared.", "Few compounds of Pa have been made, so a missing competing phase is likelier than usual.", "Protactinium has no stable isotope, so this crystal is radioactive.", "Without a U, r²SCAN can turn an insulating oxide or halide with moments into a metal.", "The magnetic orders were compared without spin–orbit coupling, which is strong on W, and can change which is lowest.", "r²SCAN can give a metal moments that are too large, or that the real one lacks, and can choose the wrong order."], "caution": "Some of these results are doubtful; see the notes after them.", "values": {"formation_energy_eV_per_atom": -2.793, "energy_above_hull_meV_per_atom": 64, "cohesive_energy_eV_per_atom": 6.1, "band_gap_eV": 0.0, "states_at_fermi_level_per_eV_per_atom": 0.43, "unenhanced_sommerfeld_coefficient_mJ_per_K2_per_mol_of_atoms": 1.0, "density_g_per_cm3": 6.84, "volume_Å3_per_atom": 14.3, "magnetic_order": "ferromagnetic", "kind_of_order_is_decided_in_this_method": true, "net_moment_μB_per_formula_unit": 1.0, "formation_energy_with_spin_orbit_eV_per_atom": -2.801, "band_gap_with_spin_orbit_eV": 0.0, "states_at_fermi_level_with_spin_orbit_per_eV_per_atom": 0.41, "dimensions_of_bonding": 3, "is_polar": false, "nearest_neighbours_Å": {"W–O": 1.96, "Pa–O": 2.19, "K–O": 2.94}, "neighbours": {"K": "12 O at 2.94 Å [KO₁₂ cuboctahedron]", "Pa": "6 O at 2.19 Å [PaO₆ octahedron]", "W": "6 O at 1.96 Å [WO₆ octahedron]", "O": "1 W at 1.96 Å, 1 Pa at 2.19 Å and 4 K at 2.94 Å"}, "shortest_distances_of_other_pairs_Å": {"K–Pa": 3.59, "K–W": 3.59}, "lowest_mixture_of_other_formulas": [{"formula": "K2WO4", "space_group": "C2/m", "share_of_atoms": 0.438, "formation_energy_eV_per_atom": -2.372, "structure_is_from": "the Materials Project"}, {"formula": "K2Pa4O11", "space_group": "R-3c", "share_of_atoms": 0.425, "formation_energy_eV_per_atom": -3.594, "structure_is_by_analogy": true}, {"formula": "KWO3", "space_group": "Pm-3m", "share_of_atoms": 0.125, "formation_energy_eV_per_atom": -2.332, "structure_is_from": "the Materials Project"}, {"formula": "W", "share_of_atoms": 0.013}], "energy_above_that_mixture_meV_per_atom": 64}, "structure": {"cell": {"a": 8.301}, "sites": [["K", "8c", 0.25, 0.25, 0.25], ["Pa", "4a", 0, 0, 0], ["W", "4b", 0.5, 0.5, 0.5], ["O", "24e", 0.2638, 0, 0]], "relaxed_in": "r²SCAN", "before_relaxation": {"source": "a calculated one from the Alexandria database", "space_group": "I4/mmm", "cell": {"a": 5.961, "c": 8.444}, "sites": [["K", "4d", 0, 0.5, 0.25], ["Pa", "2a", 0, 0, 0], ["W", "2b", 0, 0, 0.5], ["O", "4e", 0, 0, 0.2697], ["O", "8h", 0.2551, 0.2551, 0]]}}, "notes_on_the_results": {"notes": ["The crystal's relaxation began in space group I4/mmm with 10 atoms in the primitive cell, and ended within 0.03 Å of the higher symmetry of space group Fm-3m.", "Through its 6 O, Pa shares corners with 6 W. Through its 6 O, W shares corners with 6 Pa. That count leaves out K.", "The W ions lie on a symmetry axis and, by a rough count from the net moment, may have their d level partly filled. Uniform strains that split it led to no clearly lower state, but no run started from a Jahn–Teller distortion that alternates from ion to ion. So r²SCAN could have missed a gap that needs such a distortion, or an order of the orbitals or charges."]}, "run_times": {"relaxation_and_ground_state": ["The learned potential PET-MAD, first guess at the structure, which DFT may not use (10 atoms): 13 s on 4 vCPUs (AMD EPYC).", "r²SCAN single point, 19 runs: from 5 s (10 atoms, 5×5×5 k-mesh, light settings) to 23 s (10 atoms, 864 k-points, spin-polarised) on 4 vCPUs, summing to 3.9 min.", "r²SCAN single point, 2 runs (40 atoms, spin-polarised): 12 s (32 k-points, light settings) and 46 s (216 k-points) on 16 vCPUs (AMD EPYC).", "r²SCAN relaxation, 6 runs: from 12 s (10 atoms, 7×7×7 k-mesh, 8 steps) to 1.8 min (20 atoms, 432 k-points, spin-polarised, 5 steps) on 16 vCPUs (AMD EPYC), summing to 4.9 min.", "r²SCAN single point with band energies (10 atoms, 864 k-points, bands at 68 k-points, spin-polarised): 12 s on 16 vCPUs (AMD EPYC).", "r²SCAN single point with band energies (10 atoms, 864 k-points, bands at 2 k-points, spin-polarised): 18 s on 4 vCPUs (Intel Xeon).", "r²SCAN single point with density of states (10 atoms, 5×5×5 k-mesh, 10×10×10 k-mesh for the density of states, spin-polarised): 15 s on 4 vCPUs (AMD EPYC).", "r²SCAN+SOC single point with density of states (10 atoms, 5×5×5 k-mesh, 10×10×10 k-mesh for the density of states): 26 s on 16 vCPUs (AMD EPYC).", "Together these used 2.0 vCPU-hours."]}}